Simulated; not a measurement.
{"formula": "Ca2La3Mg2", "space_group": "Cmmm", "property": "Bader charges", "method": {"name": "r²SCAN, with Bader's analysis of the density", "program": "our DFT code", "known_error": "In our tests on over 100 crystals, our DFT code's and VASP's mean charges of an element differed by 0.01 e in the median, and by about 0.3 e at most, in perchlorates, where our DFT code's match a calculation with all the electrons."}, "notes": ["Sites are numbered by element in the order of the structure's list, and are given only where an element's atoms differ by 0.05 e or more.", "A Bader charge is not an oxidation state: in a salt it's usually smaller, and in an alloy it also counts how the atoms share the space.", "Our own script averages the atoms' charges, and gives any maximum of the density on a bond between two like atoms of a non-metal or metalloid to those atoms.", "Electrons between the atoms, as in an electride, count as an atom's unless the density has a maximum there."], "structure": {"cell": {"a": 3.9, "b": 33.274, "c": 3.808}, "sites": [["Ca", "4i", 0, 0.1999, 0], ["La", "2c", 0.5, 0, 0.5], ["La", "4i", 0, 0.0749, 0], ["Mg", "4j", 0, 0.362, 0.5]], "relaxed_in": "r²SCAN", "starting_structure": "a calculated one from the Alexandria database"}, "values": {"mean_charges_e": {"Ca": 0.89, "La": 0.19, "Mg": -1.18}, "charges_of_unlike_sites_e": {"La1": -0.02, "La2": 0.3}, "mean_basin_volumes_Å3": {"Ca": 27.3, "La": 35.7, "Mg": 42.8}}, "ground_state": {"method": "r²SCAN", "program": "our DFT code", "energy_above_hull_meV_per_atom": 70, "magnetic_order": "none"}, "run_times": {"this_property": ["Our DFT code, r²SCAN single point with Bader charges (7 atoms, 360 k-points): 31 s on 4 vCPUs (AMD EPYC)."]}}